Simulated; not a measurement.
{"formula": "Ba3AuBi3", "space_group": "Imm2", "property": "Mössbauer parameters", "of": {"nucleus": "197Au"}, "method": {"name": "r²SCAN+rVV10", "program": "dft", "known_error": "Those of linear gold(I) were 11 to 38% too small, and those of square-planar gold(III) up to 1.9 mm/s off, most of all where the measured one is near zero."}, "notes": ["Spin–orbit coupling is left out, which can move the gradients at and beside Au and Bi. In our tests it moved some heavy elements' by next to nothing, and Bi's in Bi₂Se₃ by over half.", "The line was fitted to shifts from −1.47 to +2.45 mm/s, so one outside that range may be further off."], "values": {"sites": {"Au": {"isomer_shift_mm_per_s": null, "quadrupole_splitting_mm_per_s": 3.92, "Vzz_1e21_V_per_m2": 36.7, "asymmetry": 0.2, "Vzz_axis": "along a"}}}, "structure": {"cell": {"a": 4.981, "b": 5.03, "c": 21.234}, "sites": [["Ba", "2a", 0, 0, 0], ["Ba", "2a", 0, 0, 0.3581], ["Ba", "2b", 0, 0.5, 0.1732], ["Au", "2b", 0, 0.5, 0.6088], ["Bi", "2a", 0, 0, 0.5336], ["Bi", "2a", 0, 0, 0.8342], ["Bi", "2b", 0, 0.5, 0.7391]], "relaxed_in": "r²SCAN+rVV10", "starting_structure": "a calculated one from the Alexandria database"}, "ground_state": {"method": "r²SCAN+rVV10", "program": "dft", "energy_above_hull_meV_per_atom": 114, "magnetic_order": "none"}, "notes_on_the_results": {"notes": ["The parameters are for atoms at rest. Velocities are for the γ ray of 77.3 keV. The splitting has the sign of eQVzz, for the ground level's tabulated quadrupole moment Q of +547 mb (Stone, IAEA, INDC(NDS)-0833, 2021).", "At Au the isomer shift comes out as +3.77 mm/s.", "By Löwdin's projections in the DFT code, Au's d orbitals hold 9.70 electrons, and dxy + dx²−y² − (dxz + dyz)/2 − dz² is −0.03, with z along the axis of Vzz. These counts move charge from anions to cations, so they compare only between sites with like neighbours, and to about 0.03 electron. A positive imbalance makes Vzz more positive, but uneven p orbitals, which aren't counted, often outweigh it.", "The isomer shift is against a source in Pt, from the density at the nucleus by a straight line that is fitted to the measured shifts of 12 sites. It misses those by nearly a fifth of their range, so the shift isn't given as a value."]}, "run_times": {"this_property": ["r²SCAN+rVV10 single point with electric field gradients (7 atoms, 1,600 k-points): 4.1 min on 4 vCPUs (Intel Xeon).", "r²SCAN+rVV10 single point with electric field gradients on a coarser k-mesh as a check (7 atoms, 720 k-points): 61 s on 4 vCPUs (Intel Xeon).", "r²SCAN+rVV10 single point (7 atoms, 392 k-points): 23 s on 16 vCPUs (Intel Xeon).", "Together these used 27 vCPU-minutes."]}}